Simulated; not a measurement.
{"material": "Ni₃Sn₄ on GaN(000-1)", "family": "contacts to nitride semiconductors", "design": {"semiconductor": "GaN", "face": "(000-1)", "contact": "Ni3Sn4"}, "name": "Ni₃Sn₄ on GaN(000-1)", "semiconductor": "GaN", "semiconductor_face": "(000-1)", "contact": "Ni3Sn4", "contact_structure": "relaxed from COD 2106093", "contact_space_group": "C2/m", "spin": "none, so any magnetic order is left out", "terminating_element": null, "segregated_element": null, "method": "Periodic cells of alternating semiconductor and contact, each with two interfaces and its own orientation of the contact, which takes the strain. The learned potential PET-MAD chose each cell's endings and arrangement. Our DFT code then relaxed all but the semiconductor's middle in r²SCAN (PAW, 480 eV). A barrier joins r²SCAN's Fermi level to the bulk's HSE06 band edges through the electrostatic potential in that middle, with spin–orbit coupling in the valence edge. It is the named face's, and the interface energy is the mean of that face's and the opposite one's. The interface energy is against the bulk semiconductor and the strained contact, whose strain energy is the learned potential's, at the chemical potentials given, which are in the middle of any range that is left free, and against the pure element for any added atoms. That with no reservoir has each cell at the potentials that favour it least, of those that the two crystals allow. A relaxation has settled once its forces are under 0.12 eV/Å and the next step promises under 0.03 eV, or once they are under 0.35 eV/Å and two steps have gained under 0.03 eV.", "check_against_measurements": {"summary": "This method failed its comparison with measurements on such contacts. Against published electron barriers of 13 contacts on GaN and AlN, it was 1.16 eV off (root mean square), though studies of n-type and p-type layers differ by more than that among themselves. Within one study, the difference between two contacts was 1.00 eV off, which is worse than the 0.42 eV of predicting none. AlGaN₂, BN, most compounds and interface energies are unchecked. That comparison came before the search was made to favour stoichiometric faces, and a rerun of most of its cases was still worse than predicting none. The calculated gaps of GaN and AlN are 3.15 and 5.61 eV, against a measured 3.43 (Liu et al., MRS Proceedings) and 6.02 (Physical Review B 82, 075208, 2010). So these values are this method's, and aren't known to be a real contact's.", "properties": {}}, "notes": ["on this polar face the barrier is rough, as the potential's slope in the semiconductor's middle is followed in a straight line to the face", "every interface is clean and at 0 K; the search lets the outer 3 to 4 Å of each crystal mix, which for a reactive metal can take up most or all of the contact, as that may be only 11 Å thick", "the search is short and can miss the lowest arrangement, and the barriers have no image lowering or band bending", "the k-mesh is shifted to leave out the zone's centre, so states at a band's very edge aren't sampled; a negative barrier means that the Fermi level lies in the band, and its size is rough", "VASP supplied the band edges' small steps from the k-mesh to the true extrema, and the spin–orbit shift", "in choosing the cells, any more or less N than a stoichiometric face has was priced at whichever end of the semiconductor's range of chemical potentials favours it least", "the search could add or remove outer atoms, so the element that meets the contact needn't be the one that usually ends this face"], "electron_barrier_eV": 1.44, "hole_barrier_eV": 1.72, "hse06_band_gap_eV": 3.15, "interface_energy_J_per_m2": 1.4, "interface_energy_with_no_reservoir_J_per_m2": 1.49, "values_are": "means over the cells", "cells_without_a_result": 0, "barrier_standard_error_eV": 0.19, "barrier_standard_error_is": "from the 0.27 eV by which such a contact's cells usually scatter", "chemical_potentials_against_the_elements_eV": {"Ga": -0.65, "N": -0.65, "Ni": -0.29, "Sn": -0.21}, "cells": [{"contact_face": "(001)", "contact_strains_percent": [0.9, -5.7], "area_angstrom2": 70.4, "formula": "Ga72N72Ni24Sn36", "electron_barrier_eV": 1.49, "hole_barrier_eV": 1.66, "interface_energy_J_per_m2": 1.41, "rough_electron_barrier_at_the_opposite_face_eV": 0.88, "k_mesh": [4, 2, 1], "largest_force_eV_per_angstrom": 0.074, "relaxation_settled": true, "thickest_mixed_layer_angstrom": 0.0, "contact_atoms": 60, "contact_atoms_over_3.6_angstrom_from_the_semiconductors": 45, "structure_from_the_learned_potential": {"lattice_angstrom": [[-3.188, 5.523, 0.0], [-7.971, -8.284, 0.0], [-3.267, 0.522, 39.331]], "species": ["Sn", "Sn", "Sn", "Ni", "Ni", "Ni", "Sn", "Sn", "Sn", "Sn", "Ni", "Sn", "Sn", "Ga", "Ga", "Ga", "Ga", "Ga", "Ga", "Ga", "N", "N", "Ga", "N", "N", "N", "N", "N", "N", "Ga", "Ga", "Ga", "Ga", "Ga", "Ga", "Ga", "Ga", "N", "N", "N", "N", "N", "N", "N", "N", "Ga", "Ga", "Ga", "Ga", "Ga", "Ga", "Ga", "Ga", "N", "N", "N", "N", "N", "N", "N", "N", "Ga", "Ga", "Ga", "Ga", "Ga", "Ga", "Ga", "Ga", "N", "N", "N", "N", "N", "N", "N", "N", "Ga", "Ga", "Ga", "Ga", "Ga", "Ga", "Ga", "Ga", "N", "N", "N", "N", "N", "N", "N", "N", "Ga", "Ga", "Ga", "Ga", "Ga", "Ga", "Ga", "Ga", "N", "N", "N", "N", "N", "N", "N", "N", "Ga", "Ga", "Ga", "Ga", "Ga", "Ga", "Ga", "Ga", "N", "N", "N", "N", "N", "N", "N", "N", "Ga", "Ga", "Ga", "Ga", "Ga", "Ga", "Ga", "Ga", "N", "N", "N", "N", "N", "N", "N", "N", "Ga", "Ga", "Ga", "Ga", "Ga", "Ga", "Ga", "Ga", "N", "N", "N", "N", "N", "N", "N", "N", "Ni", "Ni", "Sn", "Sn", "Sn", "Sn", "Sn", "Sn", "Ni", "Ni", "Ni", "Sn", "Sn", "Sn", "Sn", "Sn", "Sn", "Ni", "Ni", "Ni", "Ni", "Ni", "Ni", "Sn", "Sn", "Sn", "Sn", "Sn", "Sn", "Ni", "Ni", "Ni", "Sn", "Sn", "Sn", "Sn", "Sn", "Sn", "Ni", "Ni", "Ni", "Ni", "Ni", "Ni", "Sn", "Sn", "Sn"], "cartesian_positions_angstrom": [[-9.631, -5.387, -15.736], [-5.392, 2.005, -15.487], [-5.974, -4.436, -15.467], [-8.652, -1.286, -14.77], [-4.88, -0.366, -14.801], [-1.159, 0.579, -14.761], [-3.881, 3.944, -13.397], [-4.479, -2.56, -13.583], [-8.221, -3.44, -13.465], [-6.878, -0.208, -13.313], [-9.646, -5.6, -13.274], [-7.379, -6.732, -13.075], [-3.168, 0.595, -13.222], [-9.566, -5.531, -10.86], [-4.779, -2.759, -10.717], [-6.407, 0.004, -10.688], [-3.189, 0.031, -10.662], [-6.413, -5.587, -10.657], [-7.946, -2.809, -10.684], [-7.944, -8.268, -10.658], [-4.828, -4.599, -10.09], [-6.364, -1.847, -10.075], [-4.768, 2.822, -10.702], [-3.198, -1.831, -10.084], [-3.169, 3.687, -10.056], [-7.979, -4.638, -10.046], [-4.821, 0.965, -10.089], [-9.512, -1.885, -9.987], [-1.577, 0.927, -10.042], [-7.979, -4.621, -8.086], [-4.799, -4.602, -8.092], [-6.375, -1.848, -8.086], [-1.584, 0.929, -8.088], [-4.794, 0.936, -8.095], [-3.188, -1.834, -8.093], [-9.547, -1.861, -8.04], [-3.174, 3.68, -8.09], [-4.784, 2.77, -7.478], [-7.97, -8.29, -7.456], [-6.385, -0.0, -7.489], [-4.778, -2.762, -7.48], [-6.376, -5.531, -7.463], [-7.95, -2.781, -7.453], [-3.198, 0.008, -7.487], [-9.567, -5.526, -7.45], [-7.963, -2.768, -5.492], [-6.377, 0.002, -5.51], [-4.782, 2.765, -5.505], [-6.375, -5.524, -5.497], [-4.779, -2.76, -5.505], [-3.19, 0.003, -5.511], [-9.566, -5.524, -5.494], [-0.001, -0.003, -5.496], [-9.561, -1.844, -4.877], [-4.781, -4.601, -4.881], [-3.189, -1.838, -4.883], [-7.969, -4.607, -4.872], [-6.371, -1.838, -4.88], [-4.785, 0.922, -4.885], [-3.19, 3.679, -4.874], [-1.597, 0.917, -4.877], [-9.565, -1.841, -2.917], [-4.783, -4.602, -2.917], [-3.188, -1.841, -2.917], [-7.971, -4.602, -2.917], [-6.377, -1.841, -2.917], [-4.783, 0.92, -2.917], [-3.188, 3.682, -2.917], [-1.594, 0.92, -2.917], [-7.971, -2.761, -2.277], [-6.377, 0.0, -2.277], [-4.783, 2.761, -2.277], [-6.377, -5.522, -2.277], [-4.783, -2.761, -2.277], [-3.188, 0.0, -2.277], [-9.565, -5.522, -2.277], [0.0, 0.0, -2.277], [-7.971, -2.761, -0.32], [-6.377, 0.0, -0.32], [-4.783, 2.761, -0.32], [-6.377, -5.522, -0.32], [-4.783, -2.761, -0.32], [-3.188, 0.0, -0.32], [-9.565, -5.522, -0.32], [0.0, 0.0, -0.32], [-9.565, -1.841, 0.32], [-4.783, -4.602, 0.32], [-3.188, -1.841, 0.32], [-7.971, -4.602, 0.32], [-6.377, -1.841, 0.32], [-4.783, 0.92, 0.32], [-3.188, 3.682, 0.32], [-1.594, 0.92, 0.32], [-9.565, -1.841, 2.277], [-4.783, -4.602, 2.277], [-3.188, -1.841, 2.277], [-7.971, -4.602, 2.277], [-6.377, -1.841, 2.277], [-4.783, 0.92, 2.277], [-3.188, 3.682, 2.277], [-1.594, 0.92, 2.277], [-7.971, -2.761, 2.917], [-6.377, 0.0, 2.917], [-4.783, 2.761, 2.917], [-6.377, -5.522, 2.917], [-4.783, -2.761, 2.917], [-3.188, 0.0, 2.917], [-9.565, -5.522, 2.917], [0.0, 0.0, 2.917], [-7.974, -2.759, 4.865], [-6.375, 0.007, 4.863], [-4.777, 2.766, 4.869], [-6.381, -5.52, 4.866], [-4.782, -2.754, 4.862], [-3.183, 0.002, 4.867], [-9.564, -5.524, 4.871], [-0.0, -0.001, 4.871], [-9.568, -1.84, 5.509], [-4.786, -4.597, 5.49], [-3.187, -1.839, 5.508], [-7.975, -4.598, 5.515], [-6.38, -1.836, 5.497], [-4.776, 0.924, 5.503], [-3.182, 3.682, 5.524], [-1.592, 0.92, 5.525], [-4.79, -4.591, 7.43], [-6.384, -1.824, 7.44], [-9.573, -1.842, 7.456], [-3.19, -1.84, 7.456], [-4.769, 0.927, 7.45], [-7.976, -4.595, 7.465], [-3.173, 3.68, 7.478], [-1.591, 0.912, 7.481], [-6.378, 0.023, 8.056], [-4.799, -2.755, 8.073], [-6.379, -5.521, 8.074], [-4.778, 2.769, 8.095], [-7.972, -2.748, 8.101], [-3.19, -0.009, 8.12], [-11.155, -2.766, 8.13], [-9.552, -5.534, 8.144], [-6.36, -5.512, 10.01], [-6.382, 0.071, 9.994], [-4.846, -2.76, 10.016], [-4.78, 2.755, 10.038], [-7.96, -2.697, 10.049], [-11.157, -2.766, 10.09], [-3.216, -0.029, 10.081], [-9.52, -5.562, 10.106], [-4.803, -4.597, 10.672], [-7.932, -4.554, 10.687], [-3.16, 3.666, 10.692], [-6.371, -1.755, 10.678], [-4.773, 0.943, 10.695], [-3.227, -1.901, 10.689], [-9.578, -1.823, 10.695], [-1.6, 0.859, 10.755], [-4.641, 1.168, 12.641], [-4.898, -4.827, 12.651], [-3.427, -2.704, 12.714], [-7.402, -4.288, 12.777], [-3.08, 3.411, 12.811], [-6.178, -0.968, 12.792], [-9.475, -1.586, 12.877], [-2.105, 0.505, 12.965], [-5.535, -2.877, 14.221], [-9.297, -3.698, 14.248], [-1.812, -1.719, 14.299], [-8.722, -6.084, 15.153], [-4.555, 1.244, 15.187], [-4.952, -5.16, 15.23], [-3.776, -1.858, 15.89], [-7.483, -2.787, 15.876], [-3.226, 4.619, 15.964], [-6.01, -0.681, 16.204], [-9.722, -1.536, 16.142], [-2.309, 0.321, 16.158], [-4.246, 0.218, 17.765], [-7.967, -0.702, 17.774], [-8.487, -7.149, 17.784], [-6.5, 1.479, 17.836], [-7.031, -4.966, 17.818], [-2.774, 2.392, 17.818], [-5.751, -1.789, 18.562], [-9.448, -2.701, 18.547], [-2.029, -0.86, 18.545], [-5.276, -4.051, 19.494], [-8.965, -4.964, 19.49], [-4.726, 2.403, 19.484], [-4.248, 0.126, 20.426], [-7.969, -0.8, 20.434], [-8.491, -7.244, 20.426], [-3.509, -3.098, 21.119], [-7.216, -4.012, 21.16], [-2.949, 3.348, 21.111], [-5.754, -1.849, 21.236], [-9.463, -2.776, 21.227], [-2.034, -0.931, 21.229], [-3.984, -1.056, 22.989], [-7.69, -2.003, 22.967], [-3.42, 5.41, 22.94], [-6.203, 0.185, 22.966], [-6.757, -6.257, 22.969], [-2.499, 1.094, 22.977]]}, "structure_relaxed_in_r2scan": {"lattice_angstrom": [[-3.188, 5.523, 0.0], [-7.971, -8.284, 0.0], [-3.202, 0.487, 39.305]], "species": ["Sn", "Sn", "Sn", "Ni", "Ni", "Ni", "Sn", "Sn", "Sn", "Sn", "Ni", "Sn", "Sn", "Ga", "Ga", "Ga", "Ga", "Ga", "Ga", "Ga", "N", "N", "Ga", "N", "N", "N", "N", "N", "N", "Ga", "Ga", "Ga", "Ga", "Ga", "Ga", "Ga", "Ga", "N", "N", "N", "N", "N", "N", "N", "N", "Ga", "Ga", "Ga", "Ga", "Ga", "Ga", "Ga", "Ga", "N", "N", "N", "N", "N", "N", "N", "N", "Ga", "Ga", "Ga", "Ga", "Ga", "Ga", "Ga", "Ga", "N", "N", "N", "N", "N", "N", "N", "N", "Ga", "Ga", "Ga", "Ga", "Ga", "Ga", "Ga", "Ga", "N", "N", "N", "N", "N", "N", "N", "N", "Ga", "Ga", "Ga", "Ga", "Ga", "Ga", "Ga", "Ga", "N", "N", "N", "N", "N", "N", "N", "N", "Ga", "Ga", "Ga", "Ga", "Ga", "Ga", "Ga", "Ga", "N", "N", "N", "N", "N", "N", "N", "N", "Ga", "Ga", "Ga", "Ga", "Ga", "Ga", "Ga", "Ga", "N", "N", "N", "N", "N", "N", "N", "N", "Ga", "Ga", "Ga", "Ga", "Ga", "Ga", "Ga", "Ga", "N", "N", "N", "N", "N", "N", "N", "N", "Ni", "Ni", "Sn", "Sn", "Sn", "Sn", "Sn", "Sn", "Ni", "Ni", "Ni", "Sn", "Sn", "Sn", "Sn", "Sn", "Sn", "Ni", "Ni", "Ni", "Ni", "Ni", "Ni", "Sn", "Sn", "Sn", "Sn", "Sn", "Sn", "Ni", "Ni", "Ni", "Sn", "Sn", "Sn", "Sn", "Sn", "Sn", "Ni", "Ni", "Ni", "Ni", "Ni", "Ni", "Sn", "Sn", "Sn"], "cartesian_positions_angstrom": [[-9.698, -5.344, -15.726], [-5.446, 2.043, -15.427], [-6.039, -4.409, -15.445], [-8.71, -1.253, -14.751], [-4.922, -0.353, -14.818], [-1.207, 0.641, -14.774], [-3.886, 3.995, -13.483], [-4.536, -2.542, -13.572], [-8.318, -3.416, -13.463], [-6.898, -0.125, -13.336], [-9.707, -5.606, -13.248], [-7.412, -6.654, -13.043], [-3.182, 0.539, -13.236], [-9.564, -5.542, -10.854], [-4.787, -2.762, -10.763], [-6.423, -0.008, -10.736], [-3.18, 0.027, -10.696], [-6.418, -5.589, -10.688], [-7.959, -2.822, -10.713], [-7.944, -8.258, -10.734], [-4.828, -4.594, -10.089], [-6.37, -1.856, -10.082], [-4.765, 2.808, -10.61], [-3.204, -1.835, -10.077], [-3.163, 3.696, -10.061], [-7.984, -4.639, -10.037], [-4.822, 0.946, -10.084], [-9.508, -1.888, -9.989], [-1.579, 0.923, -10.036], [-7.973, -4.618, -8.097], [-4.799, -4.6, -8.117], [-6.376, -1.852, -8.112], [-1.579, 0.928, -8.103], [-4.795, 0.928, -8.105], [-3.194, -1.835, -8.097], [-9.54, -1.86, -8.061], [-3.165, 3.69, -8.1], [-4.779, 2.771, -7.477], [-7.965, -8.286, -7.446], [-6.386, -0.003, -7.484], [-4.778, -2.762, -7.469], [-6.371, -5.53, -7.455], [-7.946, -2.78, -7.441], [-3.195, 0.007, -7.478], [-9.564, -5.525, -7.445], [-7.962, -2.769, -5.497], [-6.38, -0.002, -5.518], [-4.782, 2.763, -5.513], [-6.375, -5.526, -5.504], [-4.782, -2.763, -5.51], [-3.191, 0.002, -5.515], [-9.565, -5.525, -5.5], [-0.0, -0.003, -5.5], [-9.561, -1.845, -4.869], [-4.781, -4.602, -4.874], [-3.188, -1.84, -4.877], [-7.969, -4.609, -4.864], [-6.372, -1.839, -4.871], [-4.787, 0.921, -4.88], [-3.19, 3.678, -4.868], [-1.598, 0.916, -4.87], [-9.565, -1.841, -2.917], [-4.783, -4.602, -2.917], [-3.188, -1.841, -2.917], [-7.971, -4.602, -2.917], [-6.377, -1.841, -2.917], [-4.783, 0.92, -2.917], [-3.188, 3.682, -2.917], [-1.594, 0.92, -2.917], [-7.971, -2.761, -2.277], [-6.377, 0.0, -2.277], [-4.783, 2.761, -2.277], [-6.377, -5.522, -2.277], [-4.783, -2.761, -2.277], [-3.188, 0.0, -2.277], [-9.565, -5.522, -2.277], [0.0, 0.0, -2.277], [-7.971, -2.761, -0.32], [-6.377, 0.0, -0.32], [-4.783, 2.761, -0.32], [-6.377, -5.522, -0.32], [-4.783, -2.761, -0.32], [-3.188, 0.0, -0.32], [-9.565, -5.522, -0.32], [0.0, 0.0, -0.32], [-9.565, -1.841, 0.32], [-4.783, -4.602, 0.32], [-3.188, -1.841, 0.32], [-7.971, -4.602, 0.32], [-6.377, -1.841, 0.32], [-4.783, 0.92, 0.32], [-3.188, 3.682, 0.32], [-1.594, 0.92, 0.32], [-9.565, -1.841, 2.277], [-4.783, -4.602, 2.277], [-3.188, -1.841, 2.277], [-7.971, -4.602, 2.277], [-6.377, -1.841, 2.277], [-4.783, 0.92, 2.277], [-3.188, 3.682, 2.277], [-1.594, 0.92, 2.277], [-7.971, -2.761, 2.917], [-6.377, 0.0, 2.917], [-4.783, 2.761, 2.917], [-6.377, -5.522, 2.917], [-4.783, -2.761, 2.917], [-3.188, 0.0, 2.917], [-9.565, -5.522, 2.917], [0.0, 0.0, 2.917], [-7.979, -2.761, 4.873], [-6.38, 0.005, 4.87], [-4.781, 2.765, 4.877], [-6.387, -5.522, 4.874], [-4.788, -2.756, 4.87], [-3.187, 0.002, 4.875], [-9.568, -5.526, 4.879], [-0.005, -0.002, 4.879], [-9.573, -1.841, 5.507], [-4.791, -4.598, 5.485], [-3.191, -1.839, 5.502], [-7.98, -4.6, 5.512], [-6.386, -1.837, 5.492], [-4.781, 0.922, 5.499], [-3.186, 3.681, 5.521], [-1.596, 0.919, 5.524], [-4.796, -4.591, 7.434], [-6.391, -1.825, 7.446], [-9.579, -1.842, 7.466], [-3.195, -1.838, 7.46], [-4.775, 0.926, 7.456], [-7.982, -4.596, 7.475], [-3.177, 3.682, 7.487], [-1.596, 0.911, 7.493], [-6.385, 0.023, 8.046], [-4.802, -2.754, 8.06], [-6.383, -5.52, 8.07], [-4.783, 2.77, 8.084], [-7.977, -2.749, 8.095], [-3.196, -0.008, 8.116], [-11.16, -2.765, 8.128], [-9.558, -5.533, 8.144], [-6.369, -5.515, 10.022], [-6.4, 0.066, 9.996], [-4.857, -2.764, 10.014], [-4.79, 2.752, 10.036], [-7.976, -2.706, 10.058], [-11.168, -2.766, 10.106], [-3.228, -0.027, 10.093], [-9.535, -5.562, 10.122], [-4.811, -4.592, 10.653], [-7.943, -4.559, 10.691], [-3.178, 3.665, 10.69], [-6.384, -1.762, 10.658], [-4.795, 0.941, 10.666], [-3.236, -1.906, 10.677], [-9.585, -1.822, 10.691], [-1.613, 0.859, 10.752], [-4.68, 1.113, 12.614], [-4.881, -4.822, 12.64], [-3.417, -2.659, 12.717], [-7.396, -4.308, 12.795], [-3.11, 3.372, 12.815], [-6.207, -1.022, 12.797], [-9.494, -1.595, 12.9], [-2.136, 0.504, 12.983], [-5.494, -2.891, 14.254], [-9.312, -3.713, 14.254], [-1.81, -1.67, 14.329], [-8.678, -6.114, 15.087], [-4.552, 1.165, 15.142], [-4.916, -5.188, 15.208], [-3.762, -1.855, 15.932], [-7.469, -2.806, 15.878], [-3.194, 4.609, 16.002], [-6.006, -0.725, 16.198], [-9.692, -1.566, 16.129], [-2.275, 0.311, 16.133], [-4.237, 0.277, 17.739], [-7.964, -0.636, 17.775], [-8.468, -7.092, 17.77], [-6.487, 1.508, 17.84], [-7.022, -4.945, 17.828], [-2.754, 2.404, 17.82], [-5.737, -1.777, 18.556], [-9.419, -2.679, 18.559], [-2.012, -0.845, 18.534], [-5.265, -4.044, 19.522], [-8.946, -4.959, 19.513], [-4.707, 2.409, 19.492], [-4.232, 0.121, 20.413], [-7.963, -0.803, 20.436], [-8.475, -7.248, 20.424], [-3.497, -3.099, 21.13], [-7.198, -4.027, 21.205], [-2.926, 3.34, 21.123], [-5.748, -1.866, 21.217], [-9.45, -2.787, 21.218], [-2.012, -0.955, 21.19], [-3.973, -1.055, 22.959], [-7.669, -2.012, 22.966], [-3.422, 5.398, 22.925], [-6.189, 0.17, 22.942], [-6.763, -6.287, 22.974], [-2.483, 1.073, 22.975]]}}, {"contact_face": "(100)", "contact_strains_percent": [6.1, 4.8], "area_angstrom2": 70.4, "formula": "Ga72N72Ni20Sn30", "electron_barrier_eV": 1.39, "hole_barrier_eV": 1.77, "interface_energy_J_per_m2": 1.39, "rough_electron_barrier_at_the_opposite_face_eV": 0.99, "k_mesh": [6, 2, 1], "largest_force_eV_per_angstrom": 0.08, "relaxation_settled": true, "thickest_mixed_layer_angstrom": 0.0, "contact_atoms": 50, "contact_atoms_over_3.6_angstrom_from_the_semiconductors": 36, "structure_from_the_learned_potential": {"lattice_angstrom": [[4.783, 2.761, 0.0], [-6.377, 11.045, 0.0], [0.82, -1.483, 37.623]], "species": ["Sn", "Sn", "Sn", "Ni", "Ni", "Ni", "Ni", "Ni", "Ni", "Sn", "Sn", "Sn", "Ni", "Sn", "Sn", "Sn", "Ga", "Ga", "Ga", "Ga", "Ga", "Ga", "Ga", "Ga", "N", "N", "N", "N", "N", "N", "N", "N", "Ga", "Ga", "Ga", "Ga", "Ga", "Ga", "Ga", "Ga", "N", "N", "N", "N", "N", "N", "N", "N", "Ga", "Ga", "Ga", "Ga", "Ga", "Ga", "Ga", "Ga", "N", "N", "N", "N", "N", "N", "N", "N", "Ga", "Ga", "Ga", "Ga", "Ga", "Ga", "Ga", "Ga", "N", "N", "N", "N", "N", "N", "N", "N", "Ga", "Ga", "Ga", "Ga", "Ga", "Ga", "Ga", "Ga", "N", "N", "N", "N", "N", "N", "N", "N", "Ga", "Ga", "Ga", "Ga", "Ga", "Ga", "Ga", "Ga", "N", "N", "N", "N", "N", "N", "N", "N", "Ga", "Ga", "Ga", "Ga", "Ga", "Ga", "Ga", "Ga", "N", "N", "N", "N", "N", "N", "N", "N", "Ga", "Ga", "Ga", "Ga", "Ga", "Ga", "Ga", "Ga", "N", "N", "N", "N", "N", "N", "N", "N", "Ga", "Ga", "Ga", "Ga", "Ga", "Ga", "Ga", "Ga", "N", "N", "N", "N", "N", "N", "N", "N", "Ni", "Sn", "Sn", "Sn", "Sn", "Sn", "Sn", "Ni", "Ni", "Ni", "Sn", "Sn", "Sn", "Sn", "Sn", "Sn", "Ni", "Ni", "Ni", "Ni", "Ni", "Ni", "Sn", "Sn", "Sn", "Sn", "Sn", "Sn", "Ni", "Ni", "Ni", "Sn", "Sn", "Sn"], "cartesian_positions_angstrom": [[-2.542, 12.759, -15.792], [1.718, 5.428, -15.777], [-0.452, 9.071, -15.652], [-2.953, 7.669, -15.386], [-4.794, 11.525, -15.224], [-0.48, 4.057, -15.194], [3.79, 4.141, -14.77], [-0.487, 11.575, -14.584], [1.67, 7.808, -14.453], [1.521, 2.809, -13.753], [-2.858, 10.532, -13.532], [-0.3, 6.139, -13.457], [-1.412, 8.406, -13.362], [-6.062, 10.834, -13.198], [-1.713, 3.282, -13.167], [-3.761, 7.202, -13.029], [-1.589, 8.286, -10.896], [1.598, 2.764, -10.798], [-0.018, 5.531, -10.748], [-3.18, 11.02, -10.761], [-6.353, 11.034, -10.604], [-4.752, 8.244, -10.608], [-1.59, 2.78, -10.596], [1.574, 8.312, -10.571], [3.186, 3.677, -10.081], [1.628, 0.942, -10.076], [-1.581, 11.93, -10.068], [0.034, 3.694, -10.066], [-3.17, 9.199, -10.062], [-1.599, 6.455, -10.064], [1.569, 6.459, -10.048], [-0.038, 9.171, -9.994], [-3.177, 9.198, -8.1], [1.614, 0.927, -8.096], [0.016, 3.689, -8.09], [3.184, 3.676, -8.087], [-1.595, 6.453, -8.094], [-1.591, 11.946, -8.078], [-0.023, 9.188, -8.047], [1.58, 6.447, -8.063], [-3.188, 5.523, -7.462], [-6.369, 11.042, -7.496], [-1.59, 2.762, -7.489], [-4.777, 8.28, -7.466], [-3.187, 11.038, -7.469], [1.598, 2.76, -7.468], [-0.008, 5.522, -7.464], [-1.608, 8.274, -7.441], [-4.78, 8.286, -5.499], [-3.188, 11.044, -5.502], [-3.186, 5.523, -5.495], [-1.599, 8.281, -5.487], [-1.591, 2.76, -5.508], [-0.002, 5.522, -5.497], [0.004, 0.0, -5.513], [1.597, 2.76, -5.5], [-1.595, 11.968, -4.882], [-4.784, 11.964, -4.881], [-0.0, 9.204, -4.877], [-3.191, 9.206, -4.873], [1.596, 6.439, -4.882], [-1.594, 6.44, -4.872], [3.192, 3.681, -4.885], [0.001, 3.679, -4.881], [-1.594, 11.965, -2.917], [-4.783, 11.965, -2.917], [0.0, 9.204, -2.917], [-3.188, 9.204, -2.917], [1.594, 6.443, -2.917], [-1.594, 6.443, -2.917], [3.188, 3.682, -2.917], [0.0, 3.682, -2.917], [-4.783, 8.284, -2.277], [-3.188, 11.045, -2.277], [-3.188, 5.522, -2.277], [-1.594, 8.284, -2.277], [-1.594, 2.761, -2.277], [0.0, 5.522, -2.277], [0.0, 0.0, -2.277], [1.594, 2.761, -2.277], [-4.783, 8.284, -0.32], [-3.188, 11.045, -0.32], [-3.188, 5.522, -0.32], [-1.594, 8.284, -0.32], [-1.594, 2.761, -0.32], [0.0, 5.522, -0.32], [0.0, 0.0, -0.32], [1.594, 2.761, -0.32], [-1.594, 11.965, 0.32], [-4.783, 11.965, 0.32], [0.0, 9.204, 0.32], [-3.188, 9.204, 0.32], [1.594, 6.443, 0.32], [-1.594, 6.443, 0.32], [3.188, 3.682, 0.32], [0.0, 3.682, 0.32], [-1.594, 11.965, 2.277], [-4.783, 11.965, 2.277], [0.0, 9.204, 2.277], [-3.188, 9.204, 2.277], [1.594, 6.443, 2.277], [-1.594, 6.443, 2.277], [3.188, 3.682, 2.277], [0.0, 3.682, 2.277], [-4.783, 8.284, 2.917], [-3.188, 11.045, 2.917], [-3.188, 5.522, 2.917], [-1.594, 8.284, 2.917], [-1.594, 2.761, 2.917], [0.0, 5.522, 2.917], [0.0, 0.0, 2.917], [1.594, 2.761, 2.917], [-4.776, 8.276, 4.864], [-3.181, 11.04, 4.857], [-3.192, 5.522, 4.879], [-1.591, 8.282, 4.875], [-1.599, 2.774, 4.864], [-0.002, 5.529, 4.874], [0.004, 0.004, 4.859], [1.591, 2.774, 4.857], [-1.587, 11.962, 5.483], [-4.771, 11.974, 5.468], [-0.002, 9.203, 5.538], [-3.188, 9.198, 5.514], [1.59, 6.445, 5.538], [-1.6, 6.442, 5.53], [3.188, 3.693, 5.483], [-0.006, 3.688, 5.513], [1.626, 0.942, 7.401], [3.188, 3.702, 7.42], [-1.579, 11.96, 7.42], [-0.01, 3.684, 7.464], [-3.194, 9.199, 7.465], [-1.608, 6.438, 7.484], [1.587, 6.44, 7.501], [-0.009, 9.205, 7.501], [0.023, 0.016, 7.978], [1.603, 2.776, 8.056], [-3.174, 11.05, 8.057], [-0.009, 11.054, 8.135], [3.189, 5.516, 8.134], [-0.018, 5.518, 8.14], [-1.61, 8.275, 8.14], [1.584, 8.281, 8.158], [0.077, 0.049, 9.878], [1.641, 2.77, 10.001], [-3.161, 11.09, 10.002], [-0.033, 5.487, 10.092], [-1.645, 8.279, 10.092], [-1.554, 2.696, 10.102], [-4.823, 8.36, 10.103], [1.575, 8.277, 10.118], [1.624, 0.943, 10.609], [-1.634, 12.078, 10.685], [3.261, 3.598, 10.681], [-0.037, 9.233, 10.695], [1.596, 6.403, 10.697], [0.03, 3.641, 10.712], [-3.211, 9.258, 10.711], [-1.62, 6.432, 10.791], [1.665, 0.967, 12.549], [3.84, 2.228, 12.423], [-0.385, 9.33, 12.818], [1.504, 6.052, 12.82], [0.392, 3.249, 12.871], [-3.368, 9.769, 12.87], [-1.554, 6.468, 13.012], [-3.551, 7.658, 14.32], [-1.527, 4.147, 14.326], [-5.931, 11.32, 14.368], [3.219, 4.392, 15.223], [-0.98, 11.655, 15.2], [1.146, 8.032, 15.366], [-0.02, 4.929, 16.229], [-2.122, 8.571, 16.222], [-4.267, 12.278, 16.025], [2.444, 6.321, 16.872], [0.311, 10.018, 16.852], [-1.881, 13.655, 16.803], [1.998, 3.633, 17.393], [-0.1, 7.311, 17.496], [-2.239, 10.977, 17.374], [-0.259, 2.279, 17.984], [-2.394, 5.986, 18.099], [-4.545, 9.7, 17.958], [1.326, 5.679, 19.151], [-0.806, 9.371, 19.127], [-2.964, 13.028, 19.05], [-0.97, 6.817, 19.999], [-3.126, 10.484, 19.898], [1.123, 3.121, 19.931], [-1.132, 4.224, 20.876], [-3.293, 7.989, 20.792], [-5.365, 11.64, 20.701]]}, "structure_relaxed_in_r2scan": {"lattice_angstrom": [[4.783, 2.761, 0.0], [-6.377, 11.045, 0.0], [0.761, -1.477, 37.566]], "species": ["Sn", "Sn", "Sn", "Ni", "Ni", "Ni", "Ni", "Ni", "Ni", "Sn", "Sn", "Sn", "Ni", "Sn", "Sn", "Sn", "Ga", "Ga", "Ga", "Ga", "Ga", "Ga", "Ga", "Ga", "N", "N", "N", "N", "N", "N", "N", "N", "Ga", "Ga", "Ga", "Ga", "Ga", "Ga", "Ga", "Ga", "N", "N", "N", "N", "N", "N", "N", "N", "Ga", "Ga", "Ga", "Ga", "Ga", "Ga", "Ga", "Ga", "N", "N", "N", "N", "N", "N", "N", "N", "Ga", "Ga", "Ga", "Ga", "Ga", "Ga", "Ga", "Ga", "N", "N", "N", "N", "N", "N", "N", "N", "Ga", "Ga", "Ga", "Ga", "Ga", "Ga", "Ga", "Ga", "N", "N", "N", "N", "N", "N", "N", "N", "Ga", "Ga", "Ga", "Ga", "Ga", "Ga", "Ga", "Ga", "N", "N", "N", "N", "N", "N", "N", "N", "Ga", "Ga", "Ga", "Ga", "Ga", "Ga", "Ga", "Ga", "N", "N", "N", "N", "N", "N", "N", "N", "Ga", "Ga", "Ga", "Ga", "Ga", "Ga", "Ga", "Ga", "N", "N", "N", "N", "N", "N", "N", "N", "Ga", "Ga", "Ga", "Ga", "Ga", "Ga", "Ga", "Ga", "N", "N", "N", "N", "N", "N", "N", "N", "Ni", "Sn", "Sn", "Sn", "Sn", "Sn", "Sn", "Ni", "Ni", "Ni", "Sn", "Sn", "Sn", "Sn", "Sn", "Sn", "Ni", "Ni", "Ni", "Ni", "Ni", "Ni", "Sn", "Sn", "Sn", "Sn", "Sn", "Sn", "Ni", "Ni", "Ni", "Sn", "Sn", "Sn"], "cartesian_positions_angstrom": [[-2.503, 12.686, -15.811], [1.699, 5.415, -15.794], [-0.511, 8.995, -15.62], [-3.004, 7.562, -15.407], [-4.76, 11.51, -15.192], [-0.445, 4.025, -15.178], [3.749, 4.075, -14.804], [-0.501, 11.474, -14.546], [1.609, 7.746, -14.473], [1.554, 2.793, -13.732], [-2.854, 10.565, -13.495], [-0.282, 6.102, -13.454], [-1.378, 8.428, -13.301], [-6.073, 10.8, -13.228], [-1.707, 3.232, -13.211], [-3.635, 7.194, -12.985], [-1.607, 8.285, -10.859], [1.591, 2.769, -10.844], [-0.025, 5.549, -10.771], [-3.179, 11.019, -10.779], [-6.354, 11.039, -10.651], [-4.745, 8.24, -10.636], [-1.594, 2.792, -10.647], [1.567, 8.336, -10.604], [3.184, 3.685, -10.099], [1.625, 0.947, -10.085], [-1.578, 11.937, -10.074], [0.031, 3.703, -10.076], [-3.18, 9.209, -10.036], [-1.598, 6.456, -10.038], [1.57, 6.472, -10.059], [-0.052, 9.177, -9.977], [-3.183, 9.206, -8.098], [1.612, 0.934, -8.124], [0.017, 3.693, -8.118], [3.182, 3.681, -8.122], [-1.596, 6.454, -8.094], [-1.591, 11.952, -8.104], [-0.026, 9.193, -8.05], [1.581, 6.454, -8.092], [-3.19, 5.524, -7.447], [-6.372, 11.049, -7.494], [-1.591, 2.766, -7.489], [-4.784, 8.287, -7.45], [-3.189, 11.05, -7.46], [1.598, 2.766, -7.467], [-0.002, 5.524, -7.458], [-1.613, 8.277, -7.425], [-4.785, 8.288, -5.501], [-3.19, 11.049, -5.509], [-3.188, 5.522, -5.499], [-1.602, 8.282, -5.488], [-1.592, 2.761, -5.522], [-0.0, 5.521, -5.506], [0.001, 0.003, -5.525], [1.596, 2.763, -5.513], [-1.597, 11.973, -4.872], [-4.786, 11.968, -4.875], [-0.001, 9.206, -4.866], [-3.192, 9.21, -4.863], [1.597, 6.439, -4.872], [-1.593, 6.44, -4.863], [3.191, 3.684, -4.879], [-0.0, 3.68, -4.874], [-1.594, 11.965, -2.917], [-4.783, 11.965, -2.917], [0.0, 9.204, -2.917], [-3.188, 9.204, -2.917], [1.594, 6.443, -2.917], [-1.594, 6.443, -2.917], [3.188, 3.682, -2.917], [0.0, 3.682, -2.917], [-4.783, 8.284, -2.277], [-3.188, 11.045, -2.277], [-3.188, 5.522, -2.277], [-1.594, 8.284, -2.277], [-1.594, 2.761, -2.277], [0.0, 5.522, -2.277], [0.0, 0.0, -2.277], [1.594, 2.761, -2.277], [-4.783, 8.284, -0.32], [-3.188, 11.045, -0.32], [-3.188, 5.522, -0.32], [-1.594, 8.284, -0.32], [-1.594, 2.761, -0.32], [0.0, 5.522, -0.32], [0.0, 0.0, -0.32], [1.594, 2.761, -0.32], [-1.594, 11.965, 0.32], [-4.783, 11.965, 0.32], [0.0, 9.204, 0.32], [-3.188, 9.204, 0.32], [1.594, 6.443, 0.32], [-1.594, 6.443, 0.32], [3.188, 3.682, 0.32], [0.0, 3.682, 0.32], [-1.594, 11.965, 2.277], [-4.783, 11.965, 2.277], [0.0, 9.204, 2.277], [-3.188, 9.204, 2.277], [1.594, 6.443, 2.277], [-1.594, 6.443, 2.277], [3.188, 3.682, 2.277], [0.0, 3.682, 2.277], [-4.783, 8.284, 2.917], [-3.188, 11.045, 2.917], [-3.188, 5.522, 2.917], [-1.594, 8.284, 2.917], [-1.594, 2.761, 2.917], [0.0, 5.522, 2.917], [0.0, 0.0, 2.917], [1.594, 2.761, 2.917], [-4.771, 8.277, 4.873], [-3.175, 11.041, 4.864], [-3.188, 5.524, 4.888], [-1.587, 8.283, 4.883], [-1.595, 2.776, 4.873], [0.002, 5.53, 4.883], [0.009, 0.006, 4.866], [1.597, 2.776, 4.864], [-1.58, 11.966, 5.482], [-4.764, 11.977, 5.465], [0.003, 9.204, 5.536], [-3.182, 9.202, 5.511], [1.595, 6.447, 5.536], [-1.594, 6.444, 5.528], [3.195, 3.695, 5.482], [0.001, 3.69, 5.511], [1.639, 0.948, 7.404], [3.2, 3.708, 7.429], [-1.567, 11.966, 7.429], [0.001, 3.69, 7.473], [-3.183, 9.204, 7.473], [-1.599, 6.442, 7.494], [1.598, 6.445, 7.512], [0.002, 9.209, 7.512], [0.038, 0.024, 7.975], [1.615, 2.78, 8.052], [-3.163, 11.057, 8.052], [0.003, 11.061, 8.129], [3.202, 5.52, 8.129], [-0.008, 5.523, 8.135], [-1.599, 8.28, 8.135], [1.594, 8.286, 8.158], [0.103, 0.062, 9.882], [1.653, 2.778, 10.009], [-3.147, 11.092, 10.009], [-0.02, 5.494, 10.1], [-1.631, 8.285, 10.1], [-1.539, 2.707, 10.112], [-4.804, 8.363, 10.112], [1.591, 8.284, 10.137], [1.649, 0.955, 10.608], [-1.619, 12.088, 10.667], [3.28, 3.603, 10.667], [-0.023, 9.242, 10.692], [1.613, 6.408, 10.694], [0.048, 3.648, 10.706], [-3.196, 9.266, 10.706], [-1.603, 6.441, 10.792], [1.66, 0.962, 12.561], [3.855, 2.23, 12.411], [-0.403, 9.366, 12.818], [1.532, 6.017, 12.82], [0.392, 3.279, 12.897], [-3.346, 9.75, 12.897], [-1.507, 6.497, 13.039], [-3.527, 7.622, 14.31], [-1.542, 4.185, 14.314], [-5.947, 11.296, 14.402], [3.203, 4.372, 15.21], [-1.0, 11.635, 15.203], [1.11, 8.008, 15.317], [-0.044, 4.889, 16.201], [-2.17, 8.567, 16.197], [-4.275, 12.267, 15.998], [2.385, 6.294, 16.805], [0.265, 9.972, 16.798], [-1.902, 13.638, 16.837], [1.943, 3.59, 17.37], [-0.159, 7.276, 17.446], [-2.302, 10.943, 17.362], [-0.309, 2.253, 17.968], [-2.447, 5.954, 18.078], [-4.587, 9.664, 17.951], [1.256, 5.641, 19.089], [-0.872, 9.318, 19.074], [-3.056, 12.97, 19.028], [-1.036, 6.77, 19.952], [-3.185, 10.42, 19.871], [1.044, 3.089, 19.894], [-1.214, 4.17, 20.786], [-3.366, 7.924, 20.744], [-5.383, 11.619, 20.688]]}}], "notes_on_the_results": {"notes": ["the search could add or remove atoms at the chemical potentials given, as if from a reservoir, and the interface energy includes what that gained; had the two crystals been their only source, with pure elements left over, the same cells would give 1.49 J/m², or less if those elements reacted in turn"]}, "run_times": ["structure search with the learned potential PET-MAD, 2 runs (194 to 204 atoms): 1,095 to 1,194 s each on 16 vCPUs (AMD EPYC).", "r²SCAN relaxation in our DFT code, 2 runs (194 to 204 atoms): 445 to 515 s each on 16 vCPUs (AMD EPYC).", "r²SCAN single point in our DFT code (204 atoms): 2,767 s on 16 vCPUs (Intel Xeon).", "r²SCAN single point in our DFT code (194 atoms): 267 s on 16 vCPUs (AMD EPYC)."]}